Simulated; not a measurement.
{"material": "amorphous SiO₂/largely crystalline HfO₂ with an oxide layer of Dy, at 10.9×10¹⁴ cations/cm²", "family": "thinner and thicker dipole layers between amorphous silica and largely crystalline hafnia", "design": {"dopant": "Dy", "codopant": null, "share": 50, "cations": 12}, "added_cations_1e14_per_cm2": {"Dy": 10.88}, "method": "Learned potentials made this structure. NEP89 quenched the two films, and PET-MAD relaxed them, and then, with every mass set to 25 u, melted the middle of the stack at 5000 K, held it at 3200 K for 4.5 ps, cooled it to 1400 K in 9 ps and then to 100 K, and relaxed it. r²SCAN in our DFT code at 500 eV (PAW, Γ point, dipole correction) then relaxed it for up to 12 steps, towards 0.12 eV/Å. Atoms tagged 0 stayed where the potentials put them, and those tagged 2 moved as one body. The undoped stacks' and crystalline oxides' values were calculated beforehand in our DFT code, with the same PAW files. A threshold shift is the vacuum step of a blank, which is the same stack with a layer of HfO₂, less this stack's. The learned potential is poor for open 4f shells, so it melted Y in place of Dy, and only the DFT relaxation tells the two apart. There Dy is trivalent, with its 4f electrons held in the core, so their levels are left out of the gap. The blank's layer has as many cations as this one. What HSE06 adds to the blank is taken from a blank with eight. No cell was tested for whether bonds still join the silica to the hafnia.", "check_against_measurements": "At this dose the method failed its check. With La, Al and Y, mean shifts from the blank were 0.37 V off, where predicting no shift gives 0.29, though the three came out in the measured order. From the stack with no layer, which wasn't the check's zero, they were 0.20 V off. The measured values were interpolated or scaled from other doses, and the other elements and quantities are unchecked at this one. Measured with Dy alone, in other stacks: about −0.25 V from a 1 nm cap, of which an unknown share reached the interface (Van Elshocht et al., Journal of Vacuum Science and Technology B 27, 209, 2009).", "limits": "There is no silicon channel, gate metal or fixed charge, and the layer was put at the interface by hand. The potentials have no explicit long-range electrostatics. PET-MAD's energies favour large dipoles more than r²SCAN's do, so it probably exaggerates differences between layers. The slab's free faces can set its gap. The melt's height is fixed by an assumed volume for each oxide, which the added thickness mostly repeats.", "note": "This is one small glass. Its step scatters from glass to glass by 0.6 to 1.2 V, depending on the layer, so only the mean of many is a prediction. A state's shares are as our DFT code divides it among the atoms, and another division would give other shares.", "caution": "Some of these results are doubtful; see the notes after them.", "zero_of_the_shifts": "The blank only adds HfO₂ to HfO₂, which should shift nothing, yet its vacuum step lies 0.41 ± 0.05 V from that of the stack with no layer, for an unknown cause. So the zero of these shifts is unsure by about that much, and those from the blank were mostly more negative than the measured ones.", "threshold_shift_of_all_cells_V": {"mean": -0.648, "standard_error": 0.07, "cells": 127, "mean_from_the_stack_with_no_layer": -0.243}, "r2SCAN": {"vacuum_step_hafnia_less_silica_eV": -1.306, "slab_gap_eV": 4.354, "highest_filled_state_shares": {"Si": 0.0, "O": 0.92, "Hf": 0.01, "Dy": 0.07}, "lowest_empty_state_shares": {"Si": 0.0, "O": 0.41, "Hf": 0.58, "Dy": 0.01}, "threshold_shift_V": -0.147, "largest_force_left_eV_per_angstrom": 1.327, "dopants": {"Dy": {"effective_coordination_number": 5.44, "oxygen_bond_angstrom": 2.262, "share_of_its_oxygens_on_Si": 0.61, "share_of_its_oxygens_on_Hf": 0.27}}, "Si_O_Si_bridges": 39, "oxygens_on_one_Si": 18, "O_O_bonds": 0}, "structure_from_the_learned_potentials": {"cell_angstrom": [10.5, 10.5, 31.0], "elements": "Si O O O O Si O Si O O O O O O O O Si O O O O Si Si O Si Si Si Si O O O O O O O O O Si O O O Si Si O O O Si O Si Si Si Si O O Si O O O O O O O Si Si O O Si Si O Si O O O O O O O Hf O O O O O O Hf Hf Hf Hf Hf Hf Hf O O Hf Hf Hf Hf Hf Hf Hf Hf Hf Hf O O O O O Hf O O O Hf O O Hf O O O O O O O O O O O O O Hf O O Hf O O O O O Hf O O O O O O O O O O Dy Dy O O O O Dy Dy O Dy O Dy Dy O Dy O O O Dy O Dy O Dy O Dy", "tags": "000001100110010111111111100010001000000110111110011101001001010011111110221112121112121112222121111112212212211121221112221222122211222211122112111111111111111111111111111111", "positions_angstrom": [[9.438, 1.567, 7.547], [3.667, 6.087, 7.707], [10.252, 8.343, 5.927], [7.912, 2.169, 7.7], [0.241, 3.894, 8.828], [10.054, 8.878, 12.09], [7.004, 9.557, 14.8], [0.986, 3.529, 7.455], [6.335, 0.138, 7.462], [7.731, 2.597, 11.032], [5.673, 7.238, 12.053], [3.45, 8.221, 9.23], [4.907, 9.695, 5.57], [1.049, 2.012, 11.18], [9.073, 8.654, 8.426], [1.129, 5.517, 13.581], [1.463, 6.477, 12.237], [6.556, 0.242, 11.242], [1.011, 5.811, 10.818], [5.459, 2.928, 14.712], [1.339, 9.949, 16.741], [6.289, 6.506, 10.709], [8.705, 2.874, 16.531], [3.076, 6.514, 12.16], [10.332, 5.065, 9.919], [6.342, 1.71, 7.817], [2.511, 9.424, 8.64], [1.383, 8.343, 6.13], [8.921, 8.952, 13.272], [2.467, 2.821, 7.578], [5.47, 8.047, 7.51], [5.261, 2.635, 7.001], [10.219, 2.834, 15.808], [9.355, 0.16, 6.767], [1.267, 4.969, 6.781], [10.402, 2.577, 6.691], [9.43, 6.233, 9.167], [3.481, 10.419, 5.982], [10.253, 1.352, 8.941], [1.777, 10.316, 9.747], [5.127, 6.255, 9.655], [2.72, 5.62, 6.46], [4.667, 2.231, 13.434], [9.533, 4.368, 11.138], [5.847, 1.923, 9.352], [4.716, 6.301, 14.331], [1.466, 5.919, 15.194], [7.583, 8.795, 6.182], [6.082, 9.27, 6.646], [6.338, 1.781, 10.887], [4.282, 7.116, 13.034], [8.781, 7.621, 9.592], [2.229, 6.995, 5.696], [10.256, 10.296, 11.349], [9.071, 9.065, 6.838], [2.196, 9.582, 5.412], [7.995, 4.058, 13.284], [1.453, 8.596, 7.736], [3.56, 4.339, 5.794], [7.206, 7.59, 9.944], [3.37, 10.364, 7.622], [9.435, 7.902, 11.001], [4.518, 7.212, 8.519], [3.714, 2.834, 6.481], [5.535, 7.197, 18.279], [7.029, 5.166, 11.111], [8.257, 8.489, 14.772], [8.052, 4.026, 11.706], [5.313, 2.499, 11.957], [0.558, 0.792, 10.281], [3.152, 2.747, 13.45], [3.457, 1.497, 5.551], [0.312, 9.888, 23.562], [3.816, 2.114, 23.77], [9.09, 5.994, 21.696], [3.867, 3.547, 19.907], [3.543, 1.25, 15.904], [7.315, 0.642, 25.151], [5.627, 3.509, 21.932], [7.311, 9.888, 23.564], [5.304, 6.071, 21.347], [2.306, 5.995, 21.324], [0.309, 6.347, 19.909], [5.563, 7.049, 25.582], [7.262, 4.864, 21.442], [3.814, 0.64, 25.149], [9.15, 2.257, 20.105], [7.339, 10.29, 21.445], [1.984, 7.589, 20.096], [2.063, 8.479, 24.046], [9.064, 3.232, 24.066], [9.062, 4.606, 25.535], [2.065, 1.792, 25.586], [9.074, 7.483, 20.197], [5.564, 8.479, 24.046], [0.319, 10.168, 21.418], [2.073, 2.285, 20.191], [5.584, 2.22, 19.841], [5.704, 7.721, 20.173], [3.878, 4.701, 21.53], [3.8, 10.153, 21.461], [7.313, 5.898, 25.161], [3.813, 5.899, 25.16], [5.561, 8.847, 21.947], [9.063, 7.048, 25.581], [5.562, 9.853, 25.513], [7.328, 6.38, 20.076], [2.061, 4.606, 25.535], [5.565, 3.231, 24.067], [3.817, 8.71, 19.971], [5.532, 0.82, 21.427], [2.05, 3.501, 21.918], [0.313, 5.898, 25.159], [2.106, 7.414, 15.296], [3.812, 4.639, 23.581], [0.314, 0.642, 25.149], [9.116, 0.811, 21.659], [4.322, 9.343, 16.408], [0.342, 1.127, 19.849], [0.312, 4.64, 23.58], [5.563, 4.607, 25.535], [7.314, 4.641, 23.58], [2.007, 8.758, 21.877], [0.314, 2.117, 23.771], [9.066, 9.851, 25.514], [2.062, 7.048, 25.58], [2.188, 2.524, 18.023], [3.814, 7.362, 23.764], [0.312, 7.362, 23.763], [9.064, 8.478, 24.046], [0.461, 3.7, 19.868], [8.994, 3.504, 21.738], [2.065, 3.231, 24.066], [9.064, 1.791, 25.588], [7.313, 7.362, 23.763], [7.316, 2.116, 23.772], [7.89, 4.236, 16.326], [6.984, 3.846, 19.677], [0.36, 4.977, 21.432], [5.566, 1.791, 25.588], [2.065, 9.854, 25.515], [0.346, 8.855, 19.757], [9.148, 8.777, 21.883], [3.809, 9.887, 23.561], [4.886, 0.613, 13.747], [4.051, 8.688, 13.296], [3.656, 0.948, 19.793], [2.397, 4.776, 15.942], [5.344, 5.106, 16.672], [3.995, 3.322, 16.551], [3.125, 0.242, 17.761], [0.186, 5.882, 16.2], [8.041, 1.454, 16.141], [7.702, 7.0, 14.838], [1.014, 0.678, 14.078], [6.625, 5.036, 14.667], [4.07, 7.068, 16.638], [2.057, 0.796, 21.688], [6.093, 9.488, 12.792], [7.429, 1.236, 19.841], [5.865, 0.664, 15.912], [7.135, 5.647, 17.975], [9.394, 8.948, 15.824], [1.101, 2.657, 13.169], [5.309, 1.835, 17.848], [7.354, 8.922, 19.988], [0.886, 8.002, 12.535], [2.837, 9.953, 14.714], [2.32, 7.238, 18.146], [0.28, 7.869, 17.23], [9.222, 2.925, 18.099], [0.687, 4.042, 17.563], [8.916, 7.111, 18.181], [10.237, 0.509, 15.756]]}, "structure_after_r2SCAN": {"cell_angstrom": [10.5, 10.5, 31.0], "elements": "Si O O O O Si O Si O O O O O O O O Si O O O O Si Si O Si Si Si Si O O O O O O O O O Si O O O Si Si O O O Si O Si Si Si Si O O Si O O O O O O O Si Si O O Si Si O Si O O O O O O O Hf O O O O O O Hf Hf Hf Hf Hf Hf Hf O O Hf Hf Hf Hf Hf Hf Hf Hf Hf Hf O O O O O Hf O O O Hf O O Hf O O O O O O O O O O O O O Hf O O Hf O O O O O Hf O O O O O O O O O O Dy Dy O O O O Dy Dy O Dy O Dy Dy O Dy O O O Dy O Dy O Dy O Dy", "tags": "000001100110010111111111100010001000000110111110011101001001010011111110221112121112121112222121111112212212211121221112221222122211222211122112111111111111111111111111111111", "positions_angstrom": [[9.438, 1.567, 7.547], [3.667, 6.087, 7.707], [10.252, 8.343, 5.927], [7.912, 2.169, 7.7], [0.241, 3.894, 8.828], [10.056, 8.882, 12.011], [7.225, 9.646, 14.868], [0.986, 3.529, 7.455], [6.335, 0.138, 7.462], [7.741, 2.916, 10.798], [5.698, 7.573, 11.877], [3.45, 8.221, 9.23], [4.907, 9.695, 5.57], [1.026, 2.071, 11.152], [9.073, 8.654, 8.426], [1.317, 5.557, 13.408], [1.571, 6.572, 12.104], [6.798, 0.491, 11.296], [1.152, 5.89, 10.678], [5.44, 3.381, 14.518], [1.738, 10.177, 16.495], [6.296, 6.646, 10.675], [8.96, 3.113, 16.147], [3.174, 6.778, 12.083], [10.404, 5.117, 9.888], [6.342, 1.71, 7.817], [2.511, 9.424, 8.64], [1.383, 8.343, 6.13], [8.869, 8.917, 13.148], [2.467, 2.821, 7.578], [5.47, 8.047, 7.51], [5.261, 2.635, 7.001], [10.437, 3.11, 15.314], [9.355, 0.16, 6.767], [1.267, 4.969, 6.781], [10.402, 2.577, 6.691], [9.43, 6.233, 9.167], [3.481, 10.419, 5.982], [10.253, 1.352, 8.941], [1.796, 10.338, 9.748], [5.136, 6.234, 9.656], [2.72, 5.62, 6.46], [4.837, 2.4, 13.349], [9.656, 4.524, 11.193], [5.822, 1.926, 9.331], [4.98, 6.684, 14.164], [1.758, 5.963, 14.993], [7.583, 8.795, 6.182], [6.082, 9.27, 6.646], [6.425, 1.969, 10.826], [4.362, 7.477, 12.917], [8.764, 7.611, 9.552], [2.229, 6.995, 5.696], [10.251, 10.312, 11.306], [9.071, 9.065, 6.838], [2.196, 9.582, 5.412], [8.13, 4.032, 13.271], [1.453, 8.596, 7.736], [3.56, 4.339, 5.794], [7.183, 7.64, 9.784], [3.37, 10.364, 7.622], [9.395, 7.905, 10.959], [4.518, 7.212, 8.519], [3.714, 2.834, 6.481], [6.028, 7.713, 17.874], [7.12, 5.447, 11.349], [8.493, 8.639, 14.769], [8.152, 4.187, 11.702], [5.393, 2.729, 11.858], [0.574, 0.826, 10.274], [3.192, 2.287, 13.348], [3.457, 1.497, 5.551], [0.794, 10.326, 23.229], [4.298, 2.552, 23.437], [9.529, 6.424, 21.36], [4.353, 3.97, 19.498], [3.962, 1.545, 15.925], [7.796, 1.08, 24.818], [6.082, 3.924, 21.582], [7.792, 10.326, 23.231], [5.756, 6.45, 20.927], [2.771, 6.378, 21.0], [0.768, 6.758, 19.598], [6.044, 7.487, 25.249], [7.769, 5.272, 21.1], [4.296, 1.079, 24.817], [9.503, 2.656, 19.81], [7.813, 10.638, 21.122], [2.436, 7.985, 19.827], [2.545, 8.918, 23.714], [9.545, 3.671, 23.733], [9.543, 5.045, 25.203], [2.546, 2.23, 25.253], [9.522, 7.894, 19.865], [6.045, 8.917, 23.713], [0.771, 10.597, 21.1], [2.506, 2.649, 19.889], [6.11, 2.586, 19.61], [6.17, 8.103, 19.786], [4.339, 5.088, 21.168], [4.28, 10.554, 21.146], [7.794, 6.337, 24.828], [4.294, 6.337, 24.828], [6.032, 9.218, 21.59], [9.544, 7.486, 25.249], [6.043, 10.291, 25.18], [7.797, 6.706, 19.624], [2.543, 5.045, 25.202], [6.046, 3.669, 23.734], [4.272, 9.153, 19.602], [6.015, 1.211, 21.182], [2.512, 3.911, 21.563], [0.794, 6.336, 24.827], [2.399, 7.444, 15.089], [4.293, 5.077, 23.248], [0.796, 1.08, 24.817], [9.553, 1.24, 21.36], [4.622, 9.651, 16.208], [0.781, 1.52, 19.57], [0.794, 5.078, 23.247], [6.044, 5.045, 25.202], [7.795, 5.079, 23.247], [2.511, 9.163, 21.565], [0.795, 2.555, 23.438], [9.548, 10.29, 25.182], [2.544, 7.486, 25.247], [2.552, 2.767, 17.802], [4.295, 7.8, 23.432], [0.794, 7.8, 23.43], [9.545, 8.916, 23.714], [0.813, 4.088, 19.504], [9.538, 3.934, 21.489], [2.547, 3.669, 23.734], [9.546, 2.229, 25.255], [7.794, 7.8, 23.431], [7.797, 2.555, 23.439], [8.184, 4.51, 16.136], [7.771, 4.002, 19.537], [0.79, 5.356, 21.089], [6.048, 2.229, 25.256], [2.546, 10.292, 25.182], [0.848, 9.27, 19.464], [9.608, 9.2, 21.547], [4.29, 10.325, 23.229], [5.383, 0.874, 13.757], [4.186, 9.052, 13.188], [4.145, 1.366, 19.526], [2.654, 4.769, 15.647], [5.665, 5.47, 16.49], [4.38, 3.62, 16.628], [3.441, 0.331, 17.646], [0.498, 6.011, 16.034], [8.298, 1.694, 15.762], [7.983, 7.153, 15.08], [1.03, 0.799, 13.987], [6.745, 5.224, 14.514], [4.465, 7.429, 16.328], [2.523, 1.188, 21.387], [6.387, 9.653, 12.791], [7.875, 1.467, 19.517], [6.185, 0.885, 15.869], [7.674, 6.298, 17.401], [9.822, 9.144, 15.526], [1.109, 2.759, 13.136], [5.9, 2.267, 17.652], [7.825, 9.259, 19.66], [0.885, 8.028, 12.441], [3.14, 10.614, 14.48], [2.826, 7.642, 17.883], [0.825, 8.076, 16.887], [9.657, 2.895, 17.663], [0.975, 4.12, 17.208], [9.421, 7.641, 17.86], [10.48, 0.745, 15.794]]}, "notes_on_the_results": {"known_limit": "Where our DFT code holds a lanthanide's 4f shell in the core, it uses pslibrary's PAW files with an added f projector. That projector was set by agreement with VASP, so a repeat in VASP isn't wholly independent. "}, "run_times": ["melt and quench of 2 cells with the learned potential PET-MAD, 64 runs (174 atoms): 2,479 to 5,408 s each on 4 vCPUs (AMD EPYC, Intel Xeon).", "r²SCAN relaxation in our DFT code, 127 runs (174 atoms): 151 to 1,354 s each on 16 vCPUs (AMD EPYC, Intel Xeon).", "HSE06 single point in our DFT code, 4 runs (174 atoms): 646 to 1,273 s each on 16 vCPUs (AMD EPYC, Intel Xeon)."]}